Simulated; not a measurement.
{"formula": "Cd2Sb3I", "space_group": "C2/c", "property": "Bader charges", "method": {"name": "r²SCAN+rVV10, with Bader's analysis of the density", "program": "our DFT code", "known_error": "In our tests on over 100 crystals, our DFT code's and VASP's mean charges of an element differed by 0.01 e in the median, and by about 0.3 e at most, in perchlorates, where our DFT code's match a calculation with all the electrons."}, "notes": ["A Bader charge is not an oxidation state: in a salt it's usually smaller, and in an alloy it also counts how the atoms share the space.", "Our own script averages the atoms' charges, and gives any maximum of the density on a bond between two like atoms of a non-metal or metalloid to those atoms.", "The values leave out spin–orbit coupling.", "The remaining notes are on the crystal's structure and ground state.", "Without spin–orbit coupling, a narrow gap in r²SCAN+rVV10 of a compound of Sb, Te, Hg or Tl can be too wide as well as too narrow."], "values": {"mean_charges_e": {"Cd": 0.47, "Sb": -0.13, "I": -0.54}, "mean_basin_volumes_Å3": {"Cd": 24.3, "Sb": 34.2, "I": 46.5}}, "structure": {"cell": {"a": 8.874, "b": 10.346, "c": 8.781, "beta": 101.32}, "sites": [["Cd", "8f", 0.2353, 0.1461, 0.296], ["Sb", "4e", 0, 0.7745, 0.25], ["Sb", "8f", 0.1422, 0.0484, 0.9786], ["I", "4e", 0, 0.3536, 0.25]], "relaxed_in": "r²SCAN+rVV10", "starting_structure": "a calculated one, made by putting other elements into a structure from the Materials Project or the Crystallography Open Database and relaxing it with the learned potential PET-OMat"}, "ground_state": {"method": "r²SCAN+rVV10", "program": "our DFT code", "energy_above_hull_meV_per_atom": 0, "magnetic_order": "none"}, "run_times": {"this_property": ["Our DFT code, r²SCAN+rVV10 single point with Bader charges (12 atoms, 120 k-points): 22 s on 16 vCPUs (Intel Xeon)."]}}